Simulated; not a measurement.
{"formula": "La4O4Se2S", "space_group": "Amm2", "property": "electronic permittivity and Born charges", "method": {"name": "HSE06 perturbation theory, with the ions held, on the structure from r²SCAN", "program": "dft", "known_error": "In our tests of HSE06 on 19 crystals without moments, the electronic permittivity was typically 2% from the measured one, and at worst 35% too low."}, "notes": ["The indices and the reflectance, at normal incidence, hold well below the gap and above the vibrations, and the polarisability is by Clausius and Mossotti's relation. A single permittivity is a mean over directions, and the single index and the reflectance follow from the mean electronic permittivity. The principal indices are listed lowest first, and the birefringence is their spread.", "Tensors have x along a and y in the plane of a and b, and a Born tensor is that of the atom at its site's listed position, with a row for each direction of the field. An element's sites are numbered in the structure's order.", "The structure's stability wasn't tested in HSE06.", "The remaining notes are on the crystal's structure and ground state.", "The gap in r²SCAN is typically 20 to 30% too narrow, by our tests."], "values": {"electronic_permittivity": 6.01, "refractive_index": 2.45, "principal_refractive_indices": [2.155, 2.234, 2.895], "birefringence": 0.74, "reflectance_below_the_gap": 0.177, "electronic_polarisability_Å3_per_formula_unit": 34.0, "electronic_permittivity_tensor": [[8.38, 0, 0], [0, 4.99, 0], [0, 0, 4.64]], "born_charges_e": [{"site": "La1", "mean": 4.39, "tensor": [[4.51, 0, 0], [0, 4.58, 0], [0, 0, 4.08]]}, {"site": "La2", "mean": 3.87, "tensor": [[3.35, 0, 0], [0, 4.38, 0], [0, 0, 3.89]]}, {"site": "La3", "mean": 4.21, "tensor": [[4.26, 0, 0.07], [0, 4.47, 0], [-0.22, 0, 3.9]]}, {"site": "O1", "mean": -2.9, "tensor": [[-2.85, 0, 0], [0, -3.14, 0], [0, 0, -2.72]]}, {"site": "O2", "mean": -2.84, "tensor": [[-3.0, 0, 0], [0, -2.91, 0], [0, 0, -2.6]]}, {"site": "O3", "mean": -2.88, "tensor": [[-3.06, 0, 0.22], [0, -2.93, 0], [0.26, 0, -2.67]]}, {"site": "Se", "mean": -0.94, "tensor": [[0.41, 0, 0.52], [0, -1.73, 0], [-0.08, 0, -1.49]]}, {"site": "S", "mean": -3.3, "tensor": [[-5.21, 0, 0], [0, -2.54, 0], [0, 0, -2.15]]}]}, "structure": {"cell": {"a": 8.497, "b": 4.082, "c": 13.141}, "sites": [["La", "2a", 0, 0, 0], ["La", "2b", 0.5, 0, 0.0249], ["La", "4c", 0.2326, 0, 0.6913], ["O", "2a", 0, 0, 0.5889], ["O", "2b", 0.5, 0, 0.6232], ["O", "4c", 0.2415, 0, 0.0948], ["Se", "4c", 0.3543, 0, 0.3633], ["S", "2a", 0, 0, 0.3149]], "relaxed_in": "r²SCAN", "starting_structure": "a calculated one, made by putting other elements into a structure from the Materials Project or the Crystallography Open Database and relaxing it with the learned potential PET-OMat"}, "ground_state": {"method": "r²SCAN", "program": "dft", "energy_above_hull_meV_per_atom": 2, "magnetic_order": "none"}, "run_times": {"this_property": ["HSE06 single point (11 atoms, 24 k-points): 18 s on 16 vCPUs (AMD EPYC).", "HSE06 DFPT permittivity and Born charges with their ground state (11 atoms, 24 k-points, further k-points of its own for the field's response): 5.5 min on 16 vCPUs (AMD EPYC).", "Together these used 93 vCPU-minutes."]}}